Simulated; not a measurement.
{"material": "amorphous SiO₂/largely crystalline HfO₂ with an oxide layer of 75% Ge and 25% Pm", "family": "dipole layers between amorphous silica and largely crystalline hafnia", "design": {"dopant": "Ge", "codopant": "Pm", "share": 25}, "added_cations_1e14_per_cm2": {"Ge": 5.44, "Pm": 1.81}, "method": "Learned potentials made this structure. NEP89 quenched the two films, and PET-MAD relaxed them, and then, with every mass set to 25 u, melted the middle of the stack at 5000 K, held it at 3200 K for 4.5 ps, cooled it to 1400 K in 9 ps and then to 100 K, and relaxed it. r²SCAN in our DFT code at 500 eV (PAW, Γ point, dipole correction) then relaxed it for up to 12 steps, towards 0.12 eV/Å. Atoms tagged 0 stayed where the potentials put them, and those tagged 2 moved as one body. The undoped stacks' and crystalline oxides' values were calculated beforehand in our DFT code, with the same PAW files. A threshold shift is the vacuum step of a blank, which is the same stack with a layer of HfO₂, less this stack's. The learned potential is poor for open 4f shells, so it melted La in place of Pm, and only the DFT relaxation tells the two apart. There Pm is trivalent, with its 4f electrons held in the core, so their levels are left out of the gap.", "check_against_measurements": "This method missed its check: for six elements, differences between mean shifts were 0.32 V off, where 0.25 was allowed and predicting no change gives 0.44. That supports a large change's direction, and not its size. The other quantities are unchecked. No measured shift was compared for Ge. No measured shift was compared for Pm.", "limits": "There is no silicon channel, gate metal or fixed charge, and the layer was put at the interface by hand. The potentials have no explicit long-range electrostatics. PET-MAD's energies favour large dipoles more than r²SCAN's do, so it probably exaggerates differences between layers. The slab's free faces can set its gap. The melt's height is fixed by an assumed volume for each oxide, which the added thickness mostly repeats.", "note": "This is one small glass. Its step scatters from glass to glass by 0.6 to 1.2 V, depending on the layer, so only the mean of many is a prediction. A state's shares are as our DFT code divides it among the atoms, and another division would give other shares.", "caution": "Some of these results are doubtful; see the notes after them.", "zero_of_the_shifts": "The blank only adds HfO₂ to HfO₂, which should shift nothing, yet its vacuum step lies 0.26 ± 0.05 V from that of the stack with no layer, for an unknown cause. So the zero of these shifts is unsure by about that much, and those from the blank were mostly more negative than the measured ones. This layer's mean shift is negative from the blank and positive from the stack with no layer, so the calculation doesn't show which way it moves a threshold.", "threshold_shift_of_all_cells_V": {"mean": -0.128, "standard_error": 0.075, "cells": 126, "mean_from_the_stack_with_no_layer": 0.147}, "r2SCAN": {"vacuum_step_hafnia_less_silica_eV": -0.9, "slab_gap_eV": 3.655, "highest_filled_state_shares": {"O": 0.95, "Si": 0.0, "Hf": 0.04, "Ge": 0.0, "Pm": 0.0}, "lowest_empty_state_shares": {"O": 0.42, "Si": 0.0, "Hf": 0.55, "Ge": 0.03, "Pm": 0.01}, "threshold_shift_V": -1.024, "largest_force_left_eV_per_angstrom": 0.083, "dopants": {"Ge": {"effective_coordination_number": 4.21, "oxygen_bond_angstrom": 1.783, "share_of_its_oxygens_on_Si": 0.05, "share_of_its_oxygens_on_Hf": 0.7}, "Pm": {"effective_coordination_number": 5.46, "oxygen_bond_angstrom": 2.379, "share_of_its_oxygens_on_Si": 0.17, "share_of_its_oxygens_on_Hf": 0.58}}, "Si_O_Si_bridges": 47, "oxygens_on_one_Si": 2, "O_O_bonds": 0}, "structure_from_the_learned_potentials": {"cell_angstrom": [10.5, 10.5, 29.0], "elements": "O O O O O Si O Si O O O O Si O Si O Si O Si O O O O Si O Si Si Si O Si O O O Si O Si Si O Si Si O O Si O O Si O Si O O O O O O O Si Si O O O O Si O O O O O O Si O O Si O O O O Hf O Hf Hf Hf Hf O O O O O O O Hf O O O O O O Hf O Hf Hf O O O O O O Hf O O O O Hf O Hf O O O Hf O Hf O O O O Hf O O O O O Hf Hf Hf O O Hf Hf O O Hf O Hf Hf Hf O O O Ge O O Ge O Ge Pm O O O Ge Ge O O O O O O Ge Pm", "tags": "11101000101010011001111111101001000111111101001000110011101000000100001011211122222121222121112122121111212211212121222222112212221211111211211211111111111111111111111", "positions_angstrom": [[4.186, 1.731, 10.278], [2.631, 7.809, 9.864], [5.77, 5.678, 11.364], [7.817, 4.798, 7.873], [8.254, 5.796, 12.016], [1.522, 1.25, 6.123], [5.402, 3.393, 7.616], [4.64, 0.647, 6.254], [6.025, 10.242, 12.706], [2.52, 8.545, 5.303], [4.036, 4.672, 9.659], [1.077, 5.396, 6.603], [4.477, 0.435, 9.335], [9.558, 6.74, 7.835], [8.636, 4.002, 6.717], [9.448, 0.951, 9.121], [2.914, 7.797, 11.475], [3.071, 0.876, 6.009], [10.462, 2.067, 8.476], [4.049, 8.842, 12.013], [9.58, 8.796, 13.066], [7.541, 6.702, 9.616], [3.857, 0.996, 12.796], [9.712, 5.416, 11.386], [9.986, 1.492, 11.654], [0.077, 8.35, 11.872], [4.417, 9.999, 13.128], [1.106, 8.886, 6.02], [1.802, 5.177, 15.978], [4.436, 5.568, 5.621], [0.708, 10.421, 5.56], [0.608, 2.856, 9.721], [4.964, 9.688, 5.62], [10.241, 6.297, 6.415], [1.336, 2.779, 5.517], [6.577, 9.647, 11.278], [4.293, 5.062, 11.214], [7.935, 0.054, 11.155], [3.562, 2.179, 11.73], [9.448, 0.329, 10.612], [3.29, 6.23, 11.756], [9.487, 4.972, 9.847], [2.011, 4.146, 6.149], [10.278, 9.446, 10.685], [1.316, 8.785, 7.647], [4.153, 4.334, 8.101], [3.388, 10.492, 17.208], [5.995, 3.208, 6.092], [0.04, 7.7, 5.637], [4.352, 5.691, 7.242], [10.452, 6.84, 11.32], [6.083, 7.595, 16.568], [7.597, 3.036, 5.986], [9.241, 5.176, 5.748], [3.036, 10.214, 9.203], [0.509, 2.756, 11.327], [7.09, 6.556, 11.17], [9.753, 3.099, 7.458], [6.874, 8.104, 11.573], [5.626, 4.54, 5.227], [3.855, 8.33, 7.542], [4.02, 8.399, 5.912], [4.667, 7.1, 5.176], [5.421, 1.825, 5.488], [1.115, 1.322, 7.668], [5.622, 10.003, 10.04], [2.792, 3.655, 7.503], [5.012, 0.698, 7.838], [2.661, 8.774, 8.564], [3.067, 4.83, 5.107], [1.964, 2.346, 11.834], [8.626, 5.834, 8.803], [9.354, 10.448, 15.089], [6.127, 3.182, 19.85], [2.217, 2.039, 23.891], [9.726, 4.096, 15.452], [4.051, 0.447, 19.143], [7.479, 6.976, 18.939], [7.467, 8.437, 23.464], [2.215, 5.851, 22.369], [0.466, 8.438, 23.467], [0.467, 3.186, 23.466], [7.467, 6.964, 22.076], [9.009, 0.246, 20.238], [0.466, 9.688, 21.882], [8.707, 8.39, 16.174], [0.467, 1.715, 22.077], [5.718, 7.292, 23.89], [0.467, 4.438, 21.884], [5.064, 9.246, 16.5], [9.214, 9.731, 23.838], [4.449, 3.545, 16.168], [1.499, 8.258, 18.679], [7.485, 5.686, 15.046], [9.215, 2.039, 23.89], [2.273, 3.161, 20.503], [3.967, 8.437, 23.468], [7.465, 1.714, 22.076], [2.005, 9.096, 16.839], [5.716, 5.85, 22.368], [6.92, 4.654, 17.61], [2.046, 6.171, 20.273], [5.573, 5.648, 20.287], [5.039, 9.202, 18.648], [2.216, 7.29, 23.893], [9.704, 8.261, 19.786], [5.715, 0.601, 22.366], [9.216, 7.29, 23.892], [5.846, 0.607, 20.23], [6.705, 10.369, 15.693], [3.964, 4.436, 21.885], [0.372, 6.503, 19.175], [7.466, 9.688, 21.88], [2.671, 3.749, 17.083], [3.964, 9.687, 21.883], [9.884, 6.302, 17.298], [2.214, 9.732, 23.841], [2.216, 0.602, 22.367], [0.467, 6.965, 22.077], [9.216, 0.602, 22.365], [5.716, 2.041, 23.891], [5.716, 4.482, 23.843], [8.266, 3.238, 13.165], [9.383, 5.555, 20.24], [7.466, 3.186, 23.467], [3.966, 1.714, 22.078], [0.888, 4.522, 18.488], [3.966, 6.963, 22.08], [7.464, 4.438, 21.883], [2.213, 4.481, 23.843], [7.428, 1.591, 19.263], [9.216, 5.851, 22.368], [7.81, 8.781, 19.837], [1.099, 8.914, 15.145], [8.699, 3.13, 19.608], [0.441, 9.979, 19.673], [4.125, 3.766, 19.922], [9.216, 4.48, 23.84], [0.33, 10.188, 17.58], [7.669, 6.593, 16.825], [5.717, 9.732, 23.84], [0.411, 3.436, 20.023], [7.399, 4.82, 19.686], [3.966, 3.186, 23.468], [0.072, 4.179, 11.99], [0.411, 1.611, 19.124], [2.325, 0.098, 20.161], [0.086, 1.454, 17.385], [7.085, 2.921, 15.365], [3.679, 4.945, 18.407], [8.167, 4.166, 14.611], [4.243, 9.559, 14.629], [0.131, 5.568, 15.817], [3.943, 7.158, 19.119], [8.817, 1.388, 17.24], [6.226, 1.776, 17.67], [7.662, 9.869, 18.225], [6.05, 3.258, 16.761], [9.943, 8.54, 14.808], [1.303, 2.298, 16.549], [3.503, 7.845, 16.854], [1.638, 8.39, 12.268], [3.688, 2.318, 18.551], [10.175, 6.731, 14.587], [4.175, 3.662, 12.041], [8.253, 10.188, 16.534], [7.841, 1.119, 13.75]]}, "structure_after_r2SCAN": {"cell_angstrom": [10.5, 10.5, 29.0], "elements": "O O O O O Si O Si O O O O Si O Si O Si O Si O O O O Si O Si Si Si O Si O O O Si O Si Si O Si Si O O Si O O Si O Si O O O O O O O Si Si O O O O Si O O O O O O Si O O Si O O O O Hf O Hf Hf Hf Hf O O O O O O O Hf O O O O O O Hf O Hf Hf O O O O O O Hf O O O O Hf O Hf O O O Hf O Hf O O O O Hf O O O O O Hf Hf Hf O O Hf Hf O O Hf O Hf Hf Hf O O O Ge O O Ge O Ge Pm O O O Ge Ge O O O O O O Ge Pm", "tags": "11101000101010011001111111101001000111111101001000110011101000000100001011211122222121222121112122121111212211212121222222112212221211111211211211111111111111111111111", "positions_angstrom": [[4.219, 1.728, 10.279], [2.649, 7.806, 9.858], [5.795, 5.7, 11.351], [7.817, 4.798, 7.873], [8.286, 5.811, 12.01], [1.522, 1.25, 6.123], [5.402, 3.393, 7.616], [4.64, 0.647, 6.254], [6.046, 10.267, 12.71], [2.52, 8.545, 5.303], [4.051, 4.669, 9.66], [1.077, 5.396, 6.603], [4.497, 0.43, 9.342], [9.558, 6.74, 7.835], [8.636, 4.002, 6.717], [9.443, 0.962, 9.127], [2.938, 7.793, 11.472], [3.071, 0.876, 6.009], [10.462, 2.067, 8.476], [4.072, 8.845, 12.012], [9.602, 8.775, 13.025], [7.558, 6.715, 9.616], [3.869, 0.996, 12.793], [9.736, 5.419, 11.367], [10.06, 1.48, 11.642], [0.099, 8.344, 11.833], [4.434, 10.001, 13.132], [1.106, 8.886, 6.02], [1.884, 5.165, 15.911], [4.436, 5.568, 5.621], [0.708, 10.421, 5.56], [0.625, 2.864, 9.705], [4.964, 9.688, 5.62], [10.241, 6.297, 6.415], [1.336, 2.779, 5.517], [6.612, 9.668, 11.289], [4.326, 5.065, 11.216], [7.972, 0.076, 11.198], [3.598, 2.187, 11.729], [9.479, 0.339, 10.622], [3.313, 6.228, 11.749], [9.48, 4.961, 9.836], [2.011, 4.146, 6.149], [10.296, 9.447, 10.651], [1.316, 8.785, 7.647], [4.153, 4.334, 8.101], [3.472, 10.475, 17.189], [5.995, 3.208, 6.092], [0.04, 7.7, 5.637], [4.352, 5.691, 7.242], [10.476, 6.843, 11.256], [6.188, 7.594, 16.46], [7.597, 3.036, 5.986], [9.241, 5.176, 5.748], [3.054, 10.209, 9.205], [0.544, 2.764, 11.316], [7.117, 6.575, 11.176], [9.753, 3.099, 7.458], [6.907, 8.125, 11.577], [5.626, 4.54, 5.227], [3.855, 8.33, 7.542], [4.02, 8.399, 5.912], [4.667, 7.1, 5.176], [5.421, 1.825, 5.488], [1.115, 1.322, 7.668], [5.66, 10.013, 10.04], [2.792, 3.655, 7.503], [5.012, 0.698, 7.838], [2.661, 8.774, 8.564], [3.067, 4.83, 5.107], [2.01, 2.383, 11.806], [8.626, 5.834, 8.803], [9.376, 10.468, 14.996], [6.188, 3.209, 19.812], [2.281, 2.055, 23.834], [9.837, 4.077, 15.328], [4.118, 0.433, 19.111], [7.57, 6.97, 18.856], [7.53, 8.453, 23.407], [2.279, 5.866, 22.312], [0.53, 8.454, 23.41], [0.53, 3.202, 23.409], [7.531, 6.98, 22.019], [9.066, 0.25, 20.178], [0.53, 9.704, 21.825], [8.798, 8.408, 16.139], [0.531, 1.731, 22.02], [5.781, 7.308, 23.833], [0.531, 4.454, 21.827], [5.156, 9.226, 16.49], [9.278, 9.747, 23.78], [4.545, 3.532, 16.11], [1.583, 8.246, 18.62], [7.603, 5.647, 14.992], [9.279, 2.055, 23.833], [2.343, 3.16, 20.469], [4.031, 8.453, 23.41], [7.529, 1.73, 22.019], [2.094, 9.087, 16.787], [5.779, 5.866, 22.311], [6.999, 4.64, 17.551], [2.122, 6.186, 20.21], [5.618, 5.705, 20.212], [5.087, 9.149, 18.646], [2.28, 7.306, 23.836], [9.764, 8.268, 19.72], [5.779, 0.617, 22.309], [9.28, 7.306, 23.835], [5.91, 0.611, 20.182], [6.766, 10.376, 15.653], [4.028, 4.452, 21.828], [0.43, 6.505, 19.11], [7.53, 9.704, 21.823], [2.767, 3.752, 17.016], [4.028, 9.703, 21.826], [9.971, 6.277, 17.224], [2.278, 9.748, 23.784], [2.279, 0.618, 22.31], [0.53, 6.981, 22.02], [9.28, 0.618, 22.308], [5.78, 2.057, 23.834], [5.779, 4.498, 23.786], [8.28, 3.162, 13.1], [9.453, 5.574, 20.183], [7.53, 3.202, 23.41], [4.03, 1.73, 22.02], [0.964, 4.518, 18.448], [4.03, 6.979, 22.023], [7.528, 4.453, 21.826], [2.277, 4.497, 23.786], [7.493, 1.605, 19.242], [9.28, 5.867, 22.31], [7.864, 8.774, 19.777], [1.163, 8.974, 15.095], [8.757, 3.152, 19.552], [0.509, 9.977, 19.617], [4.183, 3.792, 19.867], [9.279, 4.496, 23.783], [0.414, 10.184, 17.518], [7.755, 6.583, 16.752], [5.78, 9.748, 23.783], [0.488, 3.429, 19.975], [7.462, 4.842, 19.629], [4.03, 3.202, 23.411], [0.103, 4.191, 11.97], [0.474, 1.607, 19.074], [2.385, 0.099, 20.106], [0.167, 1.452, 17.331], [7.179, 2.875, 15.328], [3.741, 4.964, 18.34], [8.251, 4.113, 14.537], [4.277, 9.561, 14.633], [0.214, 5.555, 15.731], [3.955, 7.133, 19.057], [8.902, 1.374, 17.199], [6.302, 1.768, 17.644], [7.704, 9.862, 18.168], [6.141, 3.239, 16.716], [10.013, 8.563, 14.759], [1.392, 2.298, 16.509], [3.586, 7.82, 16.83], [1.655, 8.386, 12.248], [3.767, 2.322, 18.526], [10.285, 6.76, 14.533], [4.236, 3.66, 12.036], [8.323, 10.2, 16.488], [7.811, 1.088, 13.771]]}, "notes_on_the_results": {"known_limit": "Where our DFT code holds a lanthanide's 4f shell in the core, it uses pslibrary's PAW files with an added f projector. That projector was set by agreement with VASP, so a repeat in VASP isn't wholly independent. "}, "run_times": ["melt and quench of 2 cells with the learned potential PET-MAD, 64 runs (167 atoms): 2,065 to 4,726 s each on 4 vCPUs (AMD EPYC, Intel Xeon).", "r²SCAN relaxation in our DFT code, 127 runs (167 atoms): 105 to 1,175 s each on 16 vCPUs (AMD EPYC, Intel Xeon).", "HSE06 single point in our DFT code, 4 runs (167 atoms): 451 to 855 s each on 16 vCPUs (AMD EPYC)."]}